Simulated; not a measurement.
{"formula": "La2Pd4AuAs3", "space_group": "P-4m2", "property": "Mössbauer parameters", "of": {"nucleus": "197Au"}, "method": {"name": "r²SCAN", "program": "dft", "known_error": "Those of linear gold(I) were 11 to 38% too small, and those of square-planar gold(III) up to 1.9 mm/s off, most of all where the measured one is near zero."}, "notes": ["Spin–orbit coupling is left out, which can move the gradients at and beside Au. In our tests it moved some heavy elements' by next to nothing, and Bi's in Bi₂Se₃ by over half.", "The line was fitted to shifts from −1.47 to +2.45 mm/s, so one outside that range may be further off."], "values": {"sites": {"Au": {"isomer_shift_mm_per_s": null, "quadrupole_splitting_mm_per_s": 1.4, "Vzz_1e21_V_per_m2": 13.2, "asymmetry": 0, "Vzz_axis": "along c"}}}, "structure": {"cell": {"a": 4.409, "c": 10.277}, "sites": [["La", "2g", 0, 0.5, 0.2459], ["Pd", "1a", 0, 0, 0], ["Pd", "1b", 0.5, 0.5, 0], ["Pd", "2g", 0, 0.5, 0.6371], ["Au", "1c", 0.5, 0.5, 0.5], ["As", "1d", 0, 0, 0.5], ["As", "2g", 0, 0.5, 0.8722]], "relaxed_in": "r²SCAN", "starting_structure": "a calculated one from the Alexandria database"}, "ground_state": {"method": "r²SCAN", "program": "dft", "energy_above_hull_meV_per_atom": 61, "magnetic_order": "none"}, "notes_on_the_results": {"notes": ["The parameters are for atoms at rest. Velocities are for the γ ray of 77.3 keV. The splitting has the sign of eQVzz, for the ground level's tabulated quadrupole moment Q of +547 mb (Stone, IAEA, INDC(NDS)-0833, 2021).", "At Au the isomer shift comes out as +2.88 mm/s.", "By Löwdin's projections in the DFT code, Au's d orbitals hold 9.71 electrons, and dxy + dx²−y² − (dxz + dyz)/2 − dz² is +0.02, with z along the axis of Vzz. These counts move charge from anions to cations, so they compare only between sites with like neighbours, and to about 0.03 electron. A positive imbalance makes Vzz more positive, but uneven p orbitals, which aren't counted, often outweigh it.", "The isomer shift is against a source in Pt, from the density at the nucleus by a straight line that is fitted to the measured shifts of 12 sites. It misses those by nearly a fifth of their range, so the shift isn't given as a value."]}, "run_times": {"this_property": ["r²SCAN single point with electric field gradients (10 atoms, 1,960 k-points): 6.5 min on 4 vCPUs (Intel Xeon).", "r²SCAN single point with electric field gradients on a coarser k-mesh as a check (10 atoms, 968 k-points): 2.8 min on 4 vCPUs (Intel Xeon).", "r²SCAN single point (10 atoms, 432 k-points): 47 s on 4 vCPUs (AMD EPYC).", "Together these used 40 vCPU-minutes."]}}